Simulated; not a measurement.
{"formula": "SI2O6", "space_group": "C2/c", "property": "spin–orbit splittings at the band edges", "method": {"name": "r²SCAN with spin–orbit coupling", "program": "dft", "known_error": "In our tests on 11 semiconductors with no atom heavier than tellurium, r²SCAN's split-off energies were typically 5% under the measured ones (in Carrier and Wei, arXiv:cond-mat/0403409), while its gaps are usually too narrow, and its spin splittings have had only one test against measurement (Sakano et al., arXiv:1205.3005)."}, "notes": ["The bands, and so the gap, were made self-consistent with spin–orbit coupling, with no atom moved.", "The crystal has an inversion, which with time reversal keeps every level twofold, so no band's spins are split.", "Coordinates of k are in the reciprocal axes of the conventional cell.", "The remaining notes are on the crystal's structure and ground state.", "The gap in r²SCAN+rVV10 is typically 20 to 30% too narrow, by our tests."], "structure": {"cell": {"a": 15.198, "b": 4.681, "c": 9.826, "beta": 125.14}, "sites": [["S", "4e", 0, 0.1852, 0.25], ["I", "8f", 0.1635, 0.2898, 0.7531], ["O", "8f", 0.0215, 0.3615, 0.1471], ["O", "8f", 0.0947, 0.0025, 0.3686], ["O", "8f", 0.2159, 0.4902, 0.1417]], "relaxed_in": "r²SCAN+rVV10", "starting_structure": "a calculated one from the Materials Project"}, "values": {"r²SCAN_gap_without_the_coupling_eV": 2.23, "r²SCAN_gap_with_the_coupling_eV": 2.13, "valence_top_at": "near k = (0, 0.17, 0)", "conduction_bottom_at": "near k = (0.12, 0, −0.17)", "valence_spin_splitting_meV": 0, "valence_spin_splitting_coefficient_α_eV_Å": 0, "conduction_spin_splitting_meV": 0, "conduction_spin_splitting_coefficient_α_eV_Å": 0}, "ground_state": {"method": "r²SCAN+rVV10", "program": "dft", "energy_above_hull_meV_per_atom": 0, "magnetic_order": "none"}, "notes_on_the_results": {"notes": ["Without the coupling, neither edge is a threefold level that lies clear of the other bands, so no split-off energy is given."]}, "run_times": {"this_property": ["r²SCAN single point (18 atoms, 40 k-points): 10 s on 4 vCPUs (AMD EPYC).", "r²SCAN single point (18 atoms, 135 k-points): 12 s on 16 vCPUs (AMD EPYC).", "r²SCAN single point with band energies (18 atoms, 40 k-points, bands at 86 k-points): 11 s on 16 vCPUs (AMD EPYC).", "r²SCAN single point with band energies, 2 runs (18 atoms, 40 k-points): 13 s (bands at 18 k-points) and 17 s (bands at 26 k-points) on 4 vCPUs (AMD EPYC).", "r²SCAN+SOC single point with band energies (18 atoms, 40 k-points, with a search for the band edges over many further k-points): 21 s on 16 vCPUs (AMD EPYC).", "Together these used 14 vCPU-minutes."]}}